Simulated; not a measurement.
{"formula": "K2LiCrCl6", "space_group": "P-3m1", "property": "Bader charges", "method": {"name": "r²SCAN+U+rVV10 (U = 1 eV on Cr), with Bader's analysis of the density", "program": "our DFT code", "known_error": "In our tests on over 100 crystals, our DFT code's and VASP's mean charges of an element differed by 0.01 e in the median, and by about 0.3 e at most, in perchlorates, where our DFT code's match a calculation with all the electrons."}, "notes": ["A Bader charge is not an oxidation state: in a salt it's usually smaller, and in an alloy it also counts how the atoms share the space.", "Our own script averages the atoms' charges, and gives any maximum of the density on a bond between two like atoms of a non-metal or metalloid to those atoms.", "The remaining notes are on the crystal's structure and ground state.", "In our tests on five chlorides and bromides, the gap in r²SCAN with a U was up to 1.5 eV too narrow.", "r²SCAN+U+rVV10 can choose the wrong magnetic order, or give one to a crystal that really has none."], "values": {"mean_charges_e": {"K": 0.89, "Li": 0.9, "Cr": 1.64, "Cl": -0.72}, "mean_basin_volumes_Å3": {"K": 22.1, "Li": 3.3, "Cr": 8.9, "Cl": 29.9}}, "structure": {"cell": {"a": 6.783, "c": 5.923}, "sites": [["K", "2d", "1/3", "2/3", 0.28], ["Li", "1a", 0, 0, 0], ["Cr", "1b", 0, 0, 0.5], ["Cl", "6i", 0.1623, 0.8377, 0.733]], "relaxed_in": "r²SCAN+U+rVV10 (U = 1 eV on Cr)", "starting_structure": "a calculated one, made by putting other elements into a structure from the Materials Project or the Crystallography Open Database and relaxing it with the learned potential PET-OMat"}, "ground_state": {"method": "r²SCAN+U+rVV10", "program": "our DFT code", "energy_above_hull_meV_per_atom": 0, "magnetic_order": "antiferromagnetic"}, "run_times": {"this_property": ["Our DFT code, r²SCAN+U+rVV10 single point with Bader charges (20 atoms, 144 k-points, spin-polarised): 95 s on 16 vCPUs (Intel Xeon)."]}}